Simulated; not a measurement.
{"formula": "SrAuSi3", "space_group": "I4mm", "property": "sound speeds, the Debye temperature, and rough estimates of the thermal conductivity", "method": {"name": "Christoffel's equation for sound, starting from the crystal as relaxed in rev-vdW-DF2", "program": "VASP 6.6.1", "run_in": "rev-vdW-DF2", "by_quantity": ["Debye temperature, longitudinal speed of sound, transverse speed of sound: rev-vdW-DF2, from the elastic constants"], "in_general": "The elastic constants, from strained cells in the ground state's own method, give the speeds and the Debye temperature. Cahill's model gives the conductivity of a glass, and Slack's formula a rough one for the crystal, with no scattering calculated and the anharmonicity guessed from Poisson's ratio. In our test on 51 measured crystals, with r²SCAN's elastic constants, Slack's was typically off by a factor of 2.6, either way. The ground state's own program gives the stresses. Our own scripts fit the elastic constants to them, and apply the published formulas."}, "structure": {"cell": {"a": 4.447, "c": 9.851}, "sites": [["Sr", "2a", 0, 0, 0], ["Au", "2a", 0, 0, 0.3666], ["Si", "2a", 0, 0, 0.6215], ["Si", "4b", 0, 0.5, 0.2433]], "relaxed_in": "rev-vdW-DF2", "starting_structure": "a calculated one from the Materials Project"}, "values": {"longitudinal_sound_speed_of_a_polycrystal_in_km/s": 4.72, "shear_sound_speed_of_a_polycrystal_in_km/s": 2.55, "Debye_mean_of_the_sound_speeds_in_km/s": 2.84, "highest_sound_speed_in_any_direction_in_km/s": 4.9, "lowest_sound_speed_in_any_direction_in_km/s": 2.24, "acoustic_impedance_of_a_polycrystal_in_MRayl": 29.6, "Debye_temperature_from_the_elastic_constants_in_K": 314, "least_lattice_thermal_conductivity_at_300_K_by_Cahill's_model_in_W/(m_K)": 0.7, "lattice_thermal_conductivity_at_300_K_by_Slack's_formula_in_W/(m_K)": null}, "notes_on_the_results": {"notes": ["Sound, from the elastic constants by VASP's rev-vdW-DF2: in a polycrystal 4.72 km/s lengthwise and 2.55 in shear, from a bulk modulus of 85.3 GPa, a shear modulus of 40.9 GPa and a density of 6.29 g/cm³. Its acoustic impedance is 29.6 MRayl.", "The three waves' speeds in km/s are 4.49, 2.89 and 2.38 along a; 4.70, 2.89 and 2.89 along c. Over all directions they range from 2.24 to 4.90.", "Debye temperature: 314 K, from a mean speed of 2.84 km/s, which is over the single crystal's directions and weights the slowest waves most.", "Cahill's model gives 0.70 W/(m K) at 300 K for the conductivity that its lattice would have as a glass, which is roughly the least that it could have.", "In rev-vdW-DF2 it is a metal, whose electrons carry and scatter heat, so Slack's estimate is left out."]}, "run_times": {"this_calculation": ["The learned potential PET-OMat, finite-difference Hessian to precondition DFT's relaxation, 4 runs (5 atoms): 12 to 13 s each on 4 vCPUs (AMD EPYC), summing to 50 s.", "VASP, rev-vdW-DF2 relaxation in a fixed cell for the elastic constants, 4 runs (5 atoms, 15×15×15 k-mesh, 3 steps): 5.9 to 23 min each on 16 vCPUs, summing to 47 min.", "Together these used 13 vCPU-hours."]}}